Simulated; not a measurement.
{"molecule": "SiH2(tBu)", "what": "The cross section and rate for the ionisation of (tert-butyl)dihydridosilicon by electrons, with its polarisability, in the gas", "formula": "C4H11Si", "ligands": {"tBu": "tert-butyl"}, "about": "Each species is calculated as one molecule in vacuum, in its lowest form found. Molecules are chosen to fill series, and some have never been made.", "series": ["The ions of MH2(tBu), in the gas", "The ions of Si(tBu)X2, in the gas", "The ions of SiH2X, in the gas"], "method": {"structure": "The lowest form found of the neutral, a doublet, from starts that the learned potential OrbMol-v2 proposed. It was relaxed in ωB97X-D3(BJ), in PySCF.", "cross_section": "The binary-encounter-Bethe (BEB) model of Kim and Rudd (Phys. Rev. A 50, 3954), a formula with no fitted constant, on the binding and kinetic energies of Hartree–Fock orbitals from PySCF 2.15.1. Those are in def2-TZVP. The level with the largest share (96%) of the orbital that ωB97X-D3(BJ)'s ion lacks is moved to ωB97M-V's vertical ionisation energy, as is any that lies above that, and the others keep Hartree–Fock's energies, which are often too deep. The rates depend strongly on those levels, so they're rougher than the peak. It's the total over all the ions that a collision gives, but leaves out excitation followed by autoionisation. Orbitals of like energies are listed together. Atoms beyond Ne have that basis uncontracted, and SBKJC core potentials, after Huo and Kim (Chem. Phys. Lett. 319, 576). Ionisation from those cores is left out.", "on_G₀W₀'s_levels": "The same sum, on ωB97X-D3(BJ)'s orbitals in that basis, with their binding energies from PySCF's G₀W₀ (density-fitted, by analytic continuation), and with no level moved. Each estimates a band of the photoelectron spectrum, without spin–orbit coupling, though beyond about 20 eV a real band often breaks up into satellites. Levels that DFT puts deeper than 40 eV only keep DFT's energies, and are marked so. A level's make-up is Löwdin's, in the free atoms' orbitals. Each spin has levels of its own, which only roughly stand for the ion's multiplets.", "dipole_and_polarisability": "ωB97M-V without its VV10 term, in PySCF, with all electrons in x2c-TZVPPall and diffuse functions. The polarisability is the electronic part alone, from the dipole in small static fields."}, "checks_against_measurements": ["On 13 measured peak cross sections of main-group molecules (etchants, CO2 and halides of Si, Ga, Ge and Sn), BEB on Hartree–Fock's levels is off by a mean of 1.54 Å² (20.6%), and it misses the limits that were set beforehand (20% in values, 50% in their differences, and 85% of those with the right sign). Its mean signed error is -9.8%, and its largest is 3.71 Å². Its differences between related molecules are 38% off, and 10 of the 11 that are clearly not zero have the right sign. On those 13, BEB on G₀W₀'s levels is off by 22.7%, and misses the limits too. On 7 more (alcohols, oxides of nitrogen and C2H2), which are too few to judge, the two are off by 12.5% and 20.6%, or 16.1% and 19.5% with a rough value for SiMe4.", "The rates, and the cross sections away from the peak, aren't checked.", "On 240 measured photoelectron bands up to 20 eV, of 50 small closed-shell molecules with no metal (matched in order), G₀W₀ is off by a mean of 0.24 eV (1.6%) and at most 1.0 eV, which passes the limit of 3% that was set beforehand. On 58 measured first bands of closed shells, many with heavy atoms, G₀W₀ is off by a mean of 0.15 eV (1.3%) and at most 0.5 eV, which passes the limit of 3% that was set beforehand. Radicals' aren't checked.", "On 16 measured polarisabilities (of hydrides, halides, three metallocenes and OsO4), ωB97M-V is off by a mean of 0.31 Å³ (3.6%), which passes the limit of 6% that was set beforehand, as do its trends. It had no case like this one, so this counts as unchecked."], "vertical_ionisation_energy_eV": {"ωB97M-V": 7.76, "PBE0-D3(BJ)": 7.92, "r²SCAN-D4": 8.0, "B2GP-PLYP-D3(BJ)": 7.83, "CCSD(T)": 7.89}, "Hartree–Fock_orbitals_[binding_eV,kinetic_eV,electrons]": [[8.7, 15.7, 1, "moved to the ionisation energy"], [10.9, 27.9, 1], [11.2, 26.5, 1], [12.6, 21.5, 1], [12.8, 28.2, 2], [12.8, 33.8, 2], [13.0, 22.2, 1], [14.1, 28.3, 2], [14.7, 26.3, 4], [15.9, 19.8, 1], [16.3, 23.7, 3], [16.3, 25.3, 2], [18.1, 19.7, 1], [18.7, 20.9, 1], [20.8, 29.9, 1], [21.1, 26.3, 1], [25.4, 34.6, 4], [29.5, 33.8, 2], [305.4, 435.9, 8]], "BEB_cross_section_Å²": {"8 eV": 0.0425, "10 eV": 0.41, "12 eV": 0.844, "15 eV": 2.16, "20 eV": 5.5, "30 eV": 10.4, "50 eV": 14.1, "70 eV": 14.8, "100 eV": 14.2, "200 eV": 11.0, "500 eV": 6.29, "1000 eV": 3.78}, "its_peak": {"eV": 70, "Å²": 14.8}, "BEB_rate_coefficient_for_Maxwellian_electrons_m³_per_s": {"kT = 2 eV": {"value": 5.4e-16, "with_the_methods'_highest_and_lowest_ionisation_energies": [4.8e-16, 5.4e-16]}, "kT = 3 eV": {"value": 3.5e-15, "with_the_methods'_highest_and_lowest_ionisation_energies": [3.3e-15, 3.5e-15]}, "kT = 5 eV": {"value": 2.1e-14, "with_the_methods'_highest_and_lowest_ionisation_energies": [2e-14, 2.1e-14]}, "kT = 10 eV": {"value": 1e-13, "with_the_methods'_highest_and_lowest_ionisation_energies": [1e-13, 1e-13]}}, "on_G₀W₀'s_levels": {"G₀W₀_levels_[binding_eV,kinetic_eV,electrons,make-up]": [[8.2, 15.6, 1, "76% Si 3p"], [10.3, 28.2, 1, "50% C 2p, 27% H 1s"], [10.6, 27.4, 1, "47% C 2p, 28% H 1s"], [11.9, 23.2, 1, "45% H 1s, 30% C 2p"], [12.0, 34.4, 2, "74% C 2p, 24% H 1s"], [12.1, 28.7, 2, "52% C 2p, 35% H 1s"], [12.4, 21.7, 1, "50% H 1s, 25% C 2p"], [13.3, 29.0, 2, "57% C 2p, 42% H 1s"], [13.9, 26.6, 4, "59% C 2p, 36% H 1s"], [15.0, 21.9, 2, "45% C 2p, 36% H 1s"], [15.3, 25.3, 4, "64% C 2p, 29% H 1s"], [16.9, 22.6, 2, "38% C 2p, 30% H 1s"], [18.7, 28.1, 1, "35% C 2p, 24% H 1s"], [18.9, 25.0, 1, "33% C 2p, 24% H 1s"], [22.4, 35.4, 4, "48% C 2s, 33% H 1s"], [25.5, 34.4, 2, "64% C 2s"], [279.5, 435.5, 8, "99% C 1s", "DFT's"]], "BEB_cross_section_Å²": {"10 eV": 0.294, "12 eV": 0.799, "15 eV": 2.56, "20 eV": 6.45, "30 eV": 11.8, "50 eV": 15.7, "70 eV": 16.3, "100 eV": 15.5, "200 eV": 11.9, "500 eV": 6.79, "1000 eV": 4.07}, "its_peak": {"eV": 68, "Å²": 16.3}, "BEB_rate_coefficient_for_Maxwellian_electrons_m³_per_s": {"kT = 2 eV": 5.2e-16, "kT = 3 eV": 3.8e-15, "kT = 5 eV": 2.4e-14, "kT = 10 eV": 1.2e-13}, "agreement": "Its first level, at 8.18 eV, is 5% above ωB97M-V's vertical ionisation energy. Its peak is 10% above that on Hartree–Fock's levels, and its rate at kT = 3 eV is 8% above theirs."}, "in_ωB97M-V": {"dipole_moment_D": 0.94, "mean_polarisability_Å³": 12.5}, "atoms_in_ωB97X-D3(BJ)_Å": "Si 0.000 0.000 0.000; H -0.992 1.052 0.379; H 1.368 0.602 -0.020; C 0.266 -0.918 2.610; C -0.074 -1.458 1.210; C 0.954 -2.522 0.797; C -1.488 -2.056 1.210; H -0.451 -0.147 2.934; H 1.276 -0.476 2.643; H 0.235 -1.737 3.352; H 0.731 -2.935 -0.200; H 0.950 -3.360 1.517; H 1.976 -2.109 0.771; H -1.556 -2.882 1.941; H -1.757 -2.460 0.221; H -2.246 -1.304 1.486", "run_times": ["ωB97X-D3(BJ) relaxations of a neutral species, with its vibrations, and its single points in four functionals and with spin–orbit coupling, and its ions at that structure, its Hartree–Fock orbitals and its dipole in small fields, in PySCF (16 atoms): 580 s on 4 vCPUs (AMD EPYC).", "ωB97X-D3(BJ) single points of a neutral and its cation, with the neutral's Hartree–Fock orbitals and G0W0 levels, in PySCF (16 atoms): 100 s on 4 vCPUs (Intel Xeon)."]}